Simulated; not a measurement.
{"step": "TiCpCl3* + AlH2* → TiCpCl2* + AlH2Cl*", "abbreviations": {"Cp": "cyclopentadienyl, C5H5"}, "face": "γ-TiAl(110)", "about": "Part of a network of reactions for the thermal atomic layer deposition of TiAl on itself. The slab was cut from the crystal at rev-vdW-DF2's lattice (a = 2.808, c = 4.064 Å), and is 8.4 Å thick, with its lowest 57% of atoms held and Al outermost. Its indices are those of the usual four-atom cell, whose a is √2 times that one. In rev-vdW-DF2 it had the lowest surface energy, by only 1 to 3%, of 8 endings of 5 low-index faces that aren't polar, each in its smallest cell, at chemical potentials midway between those of the film's equilibria with its two neighbouring solids. In rev-vdW-DF2's tests of this slab with Cl, CO and an adatom, a finer k-mesh than the energies' moved an energy of adsorption by up to 0.02 eV (1.3%), a wider cell (where the site was the same) by 0.02 eV (1.4%), and more held layers by 0.09 eV (6.0%), where the percentages are of those energies' mean size. The film is taken to be this form of the crystal, though it may grow in another, or be amorphous. The clean slab has no moment in rev-vdW-DF2, but r²SCAN+rVV10 has a magnetic state that is 5 meV an atom lower, which isn't used.", "method": "Plane-wave PAW DFT in our DFT code. rev-vdW-DF2 made the structures and vibrations, from starts that learned potentials proposed, and r²SCAN+rVV10, optB88-vdW and RPBE are single points on those structures. optB88-vdW is close kin to rev-vdW-DF2, so their agreement shows little, and RPBE has no dispersion, so it binds large fragments too weakly. A star marks what is adsorbed. Each fragment is alone in its cell on a clean face, where a film that grows is crowded and rough. Energies are electronic, with no zero-point energy unless they say so. The slab is Al64Ti48, with its lowest 64 atoms held, in a cell of 1.83 nm² by 27.5 Å, with a dipole correction. Its k-mesh is 2×2 shifted for structures and 2×2 shifted for energies, which are extrapolated from a Gaussian smearing of 0.2 eV. Each energy had a search for lower electronic states. rev-vdW-DF2's also tested for a magnet, and the other methods have spin only where it found one. Wavenumbers are with the slab held still, so by the reduced mass the stretch of a bond to one of its atoms is too low, by up to about half where that atom is much the lighter. Reactants and products are each at their lowest found, and apart, from runs that aren't among those timed here. For a metal complex that any cycle doses, a whole silane, H2, O2, O3 and N2O, that is only among the forms in which it lands from the gas. Atoms count as bonded within 1.22 times the sum of their covalent radii plus 0.1 Å, and hollows of different stacking aren't told apart.", "search": "The learned potential PET-MAD began 18 scans and 40 guesses with the bonds half made, and refined the lowest, which it also tried at 24 other places. Another learned potential climbed from 32 copies of the lowest tops. DFT tried 2 of the lowest paths, and a lower one may exist. Moves between sites and conformers are taken to be faster than the step. One calculator jumped between all these structures, which is the likely cause of any warning on its trajectory's energy.", "known_errors": ["Against 15 barriers of small molecules on Ru, Rh, Ir and NiAl, derived from measurements (three are those of functionals that match molecular beams, one of them RPBE), the mean absolute error was 0.41 eV (46% of the mean size) in rev-vdW-DF2, 0.50 (55%) in r²SCAN+rVV10, 0.35 (39%) in optB88-vdW and 0.16 (18%) in RPBE. On average rev-vdW-DF2 put the 7 from the gas 0.56 eV (77%) too low, the 5 splittings on the surface 0.29 eV (31%) too low and the 3 recombinations 0.28 eV (22%) too high. In rev-vdW-DF2, 29 differences between them of over 0.2 eV (0.87 on average) were 58% off, and 86% had the right sign. So rev-vdW-DF2 missed our pass mark (0.2 eV and 25%, with differences under 50% off and 85% right in sign). RPBE met it. Trends between faces are barely tested. No measured case had a halogen, a precursor or a large ligand, or was on Mo or a silicide.", "In all 26 whole reactions that were checked against tabulated enthalpies (of metal halides, carbonyls and RuO₄), all four methods put the way from the gaseous precursor to the film too far uphill, by a mean 1.6 to 1.9 eV a molecule (47% to 57% of the mean size). Their spread doesn't show this error, and how it's shared among the steps is unknown.", "A random 162 steps were searched again on PET-MAD alone, about three times as hard and from another seed. In rev-vdW-DF2 its top was over 0.1 eV lower (about 14% of a typical barrier) in 24, and that much higher in 11. Only 10 of the lower ones were converged saddles that lead to the products, and those were at most 0.5 eV lower.", "As a test of the program alone, VASP made r²SCAN+rVV10 single points on the same structures for 1099 steps of smaller fragments without spin. Its barriers differed from our DFT code's by a mean 0.004 eV (0.6% of their mean size), and by at most 0.03."], "outcome": "The top is a saddle that was converged on DFT's forces, with a negative curvature along its mode. DFT relaxations from its two sides gave the structures before and after it. Those could stop at 0.05 eV/Å, so either may be a shelf and no true minimum.", "top_above_the_reactants_eV": {"rev-vdW-DF2": 0.3, "r²SCAN+rVV10": 0.28, "optB88-vdW": 0.31, "RPBE": 0.52, "range": "0.24 eV, 68% of their mean size (0.03 eV without RPBE)"}, "reaction_energy_eV": {"rev-vdW-DF2": -1.33, "r²SCAN+rVV10": -1.45, "optB88-vdW": -1.2, "RPBE": -0.81, "range": "0.64 eV, 53% of their mean size (0.25 eV without RPBE)", "signs": "agree"}, "rates": {"about": "By transition-state theory, at kT/h over the highest in free energy of the top and the two sides, with no tunnelling, diffusion or count of equivalent paths. Where two fragments meet, a constant is per site, and is to be multiplied by both coverages. The adsorbate's atoms vibrate harmonically on a rigid slab, with imaginary modes and those under 50 cm⁻¹ raised to that, which understates the entropy of what is loosely bound.", "°C": [200, 300, 400], "forward": {"rev-vdW-DF2_zero_point_change_to_the_top_eV": -0.01, "rev-vdW-DF2_prefactor_over_the_top_at_300_°C_per_s": "2.7e+12", "log10_rate_constant_per_s": {"rev-vdW-DF2": [9.4, 9.9, 10.3], "r²SCAN+rVV10": [9.6, 10.1, 10.4], "optB88-vdW": [9.3, 9.8, 10.2], "RPBE": [7.0, 8.0, 8.7], "range": [2.6, 2.1, 1.7], "range_without_RPBE": [0.3, 0.3, 0.2]}}, "backward": {"rev-vdW-DF2_zero_point_change_to_the_top_eV": -0.06, "rev-vdW-DF2_prefactor_over_the_top_at_300_°C_per_s": "3.1e+13", "log10_rate_constant_per_s": {"rev-vdW-DF2": [-3.3, -0.3, 1.8], "r²SCAN+rVV10": [-4.4, -1.2, 1.0], "optB88-vdW": [-2.0, 0.8, 2.7], "RPBE": [-0.1, 2.4, 4.1], "range": [4.3, 3.6, 3.1], "range_without_RPBE": [2.4, 2.0, 1.7]}}}, "in_rev-vdW-DF2": {"apart": {"TiCpCl3*": "Cl to 1 Al (×2)", "AlH2*": "Al to 4 Al and 1 Ti; H to 1 Al", "AlH2Cl*": "Al to 4 Al and 1 Ti; H to 1 Al and 2 Ti; H to 1 Al", "TiCpCl2*": "Ti to 4 Al and 1 Ti; Cl to 1 Al (×2)"}, "along_the_path": {"before": {"eV_against_the_top_on_the_structures_mesh": -0.12, "parting_Ti1–Cl12_Å": 2.39, "forming_Cl12–Al15_Å": 3.52, "bonded": "Cl to 1 Al (×2); Al to 3 Al and 1 Ti; H to 1 Al"}, "top": {"eV_against_the_top_on_the_structures_mesh": 0.0, "parting_Ti1–Cl12_Å": 2.44, "forming_Cl12–Al15_Å": 3.36, "bonded": "Cl to 1 Al (×2); Al to 3 Al and 1 Ti; H to 1 Al"}, "after": {"eV_against_the_top_on_the_structures_mesh": -1.47, "parting_Ti1–Cl12_Å": 4.99, "forming_Cl12–Al15_Å": 2.17, "bonded": "Ti to 4 Al and 1 Ti; Cl to 1 Al (×2); Al to 4 Al and 1 Ti; H to 1 Al (×2)"}}, "at_the_top": {"bonds_to_the_slab_Å": {"Cl12–Al(s)": [2.41], "Cl13–Al(s)": [2.35], "Al15–Al(s)": [2.58, 2.81, 2.98], "Al15–Ti(s)": [2.64], "H17–Al(s)": [1.73]}, "own_bonds_Å": {"Ti1–C2": 2.35, "Ti1–C4": 2.4, "C2–C4": 1.42, "Ti1–C6": 2.38, "C4–C6": 1.42, "Ti1–C8": 2.33, "C6–C8": 1.42, "Ti1–C10": 2.32, "C2–C10": 1.42, "C8–C10": 1.42, "Ti1–Cl12": 2.44, "Ti1–Cl13": 2.44, "Ti1–Cl14": 2.25, "Al15–H16": 1.6, "Al15–H17": 1.83}, "bader_charge_e": -1.46, "bader_charges_e": {"Ti1": 1.68, "C2": -0.13, "C4": -0.16, "C6": -0.14, "C8": -0.14, "C10": -0.13, "Cl12": -0.78, "Cl13": -0.79, "Cl14": -0.57, "Al15": 0.92}, "work_function_eV": {"clean": 4.27, "with_it": 4.32}, "d_band_centre_of_the_bonded_atoms_when_clean_eV": 1.13, "moment_of_the_cell_μB": 0.65, "largest_move_of_a_slab_atom_Å": 0.25, "wavenumbers_cm-1": "183i 20 28 33 36 47 60 72 115 128 133 167 205 211 223 229 237 261 308 336 359 396 465 534 588 589 792 805 816 825 827 894 900 1003 1009 1024 1052 1060 1124 1251 1356 1359 1361 1417 1430 1829 3099 3117 3146 3152 3166", "structure_Å": "Ti1 0.00 0.00 3.28; C2 -0.54 -1.94 4.50; H3 -1.58 -2.17 4.68; C4 0.23 -2.39 3.38; H5 -0.13 -3.04 2.59; C6 1.52 -1.82 3.49; H7 2.33 -1.93 2.77; C8 1.56 -1.03 4.67; H9 2.40 -0.43 5.01; C10 0.29 -1.11 5.30; H11 -0.01 -0.59 6.20; Cl12 1.96 1.21 2.47; Cl13 -2.29 -0.29 2.49; Cl14 -0.63 1.83 4.43; Al15 5.06 1.82 1.33; H16 5.26 2.38 2.81; H17 4.87 0.06 1.77; Al(s) 2.39 1.32 0.10; Al(s) -2.21 -0.22 0.14; Ti(s) 4.73 2.18 -1.27; Al(s) 4.65 -0.43 0.14; Al(s) 7.14 3.16 -0.01"}}, "notes": ["TiCpCl3* is taken as it lands from the gas, with no full bond from its Ti to the slab. A form with one may be much lower, and may be the one in which it lands on another face.", "Whatever has over nine atoms other than H is in a wider cell than the rest. Each energy is taken against its own cell's clean slab."], "doubts": ["Some of these results are doubtful; see the notes after them."], "notes_on_the_results": {"doubts": ["TiCpCl3* has a moment, but r²SCAN+rVV10 would make the whole slab a magnet. So that method ran without spin, and its energy includes rev-vdW-DF2's change with spin, of -0.10 eV.", "TiCpCl3* has a moment in RPBE that differs from rev-vdW-DF2's by over 2 μB, so that energy may include the slab's own magnetism.", "AlH2Cl* is 0.14 eV higher in rev-vdW-DF2 in the lowest pose found with no bond past the usual limit.", "TiCpCl2* has a moment, but r²SCAN+rVV10 would make the whole slab a magnet. So that method ran without spin, and its energy includes rev-vdW-DF2's change with spin, of -0.02 eV.", "TiCpCl2* has a moment in RPBE that differs from rev-vdW-DF2's by over 2 μB, so that energy may include the slab's own magnetism.", "The top has a moment, but r²SCAN+rVV10 would make the whole slab a magnet. So that method ran without spin, and its energy includes rev-vdW-DF2's change with spin, of -0.03 eV.", "The top has a moment in RPBE that differs from rev-vdW-DF2's by over 2 μB, so that energy may include the slab's own magnetism."]}, "run_times": ["a search for a fragment's poses with the learned potential PET-MAD (126 atoms): 911 s on 16 vCPUs (AMD EPYC).", "a search for a step's saddles with the learned potential PET-MAD (129 atoms): 3,228 s on 16 vCPUs (AMD EPYC).", "rev-vdW-DF2 search for a saddle and its ends in our DFT code, with the learned potential PET-MAD choosing the steps (129 atoms): 8,820 s on 16 vCPUs (Intel Xeon).", "rev-vdW-DF2 relaxation of a slab in our DFT code (112 atoms): 58 s on 16 vCPUs (AMD EPYC).", "rev-vdW-DF2 single point on a slab in our DFT code, with a search for lower electronic states, 4 runs (112 to 129 atoms): 32 to 522 s each on 16 vCPUs (AMD EPYC).", "r²SCAN+rVV10 single point on a slab in our DFT code, with a search for lower electronic states, 2 runs (112 to 129 atoms): 96 to 138 s each on 16 vCPUs (AMD EPYC).", "optB88-vdW single point on a slab in our DFT code, with a search for lower electronic states, 2 runs (112 to 129 atoms): 53 to 770 s each on 16 vCPUs (AMD EPYC).", "RPBE single point on a slab in our DFT code, with a search for lower electronic states, 2 runs (112 to 129 atoms): 35 to 1,009 s each on 16 vCPUs (AMD EPYC, Intel Xeon).", "searches for saddles and their ends with a learned potential, and not DFT (129 atoms): 31 s on one shared H100.", "rev-vdW-DF2 force constants of an adsorbate by finite differences in our DFT code, 3 runs (129 atoms): 2,898 to 6,025 s each on 16 vCPUs (Intel Xeon)."]}